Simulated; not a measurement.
{"formula": "CsAg2CuS2", "space_group": "C2/m", "property": "refractive index and optical absorption", "method": {"name": "r²SCAN+rVV10 by independent particles, moved to HSE06's gap, without excitons, local fields, phonons or spin–orbit coupling", "program": "dft", "known_error": "In our tests on 54 crystals with direct gaps over 1.2 eV, it missed the refractive index measured below the gap by 3% on average, while Abbe numbers were about a quarter too high, and absorption near the edge was often only half the measured."}, "notes": ["The onsets share the error of HSE06's gap. In our tests on 80 compounds of Cu or Ag, HSE06 missed the measured gap by 0.35 eV on average, and was usually too narrow.", "Coordinates of k are in the reciprocal axes of the conventional cell.", "The remaining notes are on the crystal's structure and ground state.", "r²SCAN+rVV10 puts Cu's and Ag's filled d levels too high, so such a compound's gap is typically 0.6 to 1.1 eV too narrow, and can close."], "caution": "Some of these results are doubtful; see the notes after them.", "values": {"refractive_index_at_long_wavelengths": 2.19, "electronic_permittivity": 4.82, "refractive_index_at_589_nm": 2.34, "refractive_index_at_589_nm_by_polarisation": {"perpendicular to the ab plane": 2.18, "along b": 2.4, "along a": 2.44}, "birefringence_at_long_wavelengths": 0.165, "birefringence_at_589_nm": 0.259, "abbe_number": 9.5, "onset_of_direct_absorption_at_1_per_μm_eV": 3.16, "onset_above_band_gap_eV": 0.52, "onset_of_direct_absorption_at_10_per_μm_eV": 3.35, "direct_absorption_at_589_nm_per_μm": 0, "efficiency_of_an_ideal_solar_cell_0.5_μm_thick_by_direct_absorption_percent": 2.4}, "structure": {"cell": {"a": 9.531, "b": 5.839, "c": 6.102, "beta": 91.91}, "sites": [["Cs", "2a", 0, 0, 0], ["Ag", "4f", 0.25, 0.25, 0.5], ["Cu", "2d", 0, 0.5, 0.5], ["S", "4i", 0.3477, 0, 0.234]], "relaxed_in": "r²SCAN+rVV10", "starting_structure": "a calculated one from the Open Quantum Materials Database"}, "ground_state": {"method": "r²SCAN+rVV10", "program": "dft", "energy_above_hull_meV_per_atom": 30, "magnetic_order": "none"}, "notes_on_the_results": {"notes": ["Every transition is moved up by 0.83 eV, which makes the least direct gap 3.16 eV, as in HSE06. The band gap in HSE06 is 2.64 eV, and without phonons nothing is absorbed between the two.", "The transition across r²SCAN+rVV10's least direct gap, at a point near k = (0, 0, 0.2), is allowed: its Kane energy 2|p|²/m is 1.56 eV, as a mean over polarisations. Another strong transition lies only 0.11 eV higher, and isn't counted.", "Some polarisation reaches 1 per μm at 3.16 eV, and at 3.69 eV all of them do, a spread of 0.53 eV. The first polarisation lies along a and the last at 4° from c, 85° apart.", "Up to 10 eV, the mean ε₂, smoothed by 0.1 eV, has peaks of 5.5 at 5.2 eV, 5.5 at 6.1 eV and 3.5 at 8.7 eV.", "Sunlight (AM1.5G) offers 4.6 mA/cm² above the band gap of 2.64 eV, of which a film 500 nm thick on a mirror, with no reflection at its front, absorbs 1.1 by direct transitions. With only the radiative loss of a perfect absorber with that gap, a film's efficiency would be 2.4%. With so indirect a gap a real film also absorbs with a phonon's help, as silicon does, and could be far more efficient."]}, "run_times": {"this_property": ["HSE06 single point with band energies (6 atoms, 4×4×4 k-mesh, bands at 1 k-point): 12 s on 16 vCPUs (Intel Xeon).", "r²SCAN+rVV10 single point with independent-particle optics (6 atoms, 90 k-points, 70 bands, k·p interpolation between the k-points): 75 s on 4 vCPUs (Intel Xeon).", "r²SCAN+rVV10 single point with independent-particle optics (6 atoms, 90 k-points, 1 k-point for the optics, 12 empty bands): 35 s on 4 vCPUs (Intel Xeon).", "Together these used 11 vCPU-minutes."]}}